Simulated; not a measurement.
{"formula": "K2PuCl4F2", "space_group": "C2/m", "property": "relaxed structure and formation energy", "method": {"name": "r²SCAN+rVV10", "program": "dft", "known_error": "On compounds of Pa to Cm in our tests, with or without rVV10, it missed over 50 measured formation enthalpies by 0.07 to 0.08 eV per atom and 147 volumes by 2.2% on average."}, "notes": ["A learned potential took the relaxation's first steps, and DFT finished it. No distortion of lower symmetry was looked for, except any that an order of spins or orbitals brings, so the crystal may be unstable against one.", "The values with spin–orbit coupling rest on a further run, with no atom moved and the spins started along c. All the others leave it out. With Pa to Cm we haven't tested the coupling's effect on the formation energy against measurement, and it can differ much between functionals and between programs.", "The hull is built from a list of measured and predicted phases of these elements, in the same method. Most of those were relaxed by a learned potential and then loosely by DFT, which in a few left the potential's cell as it was.", "In our tests the cohesive energies of Th to Cm missed by up to 1 eV per atom.", "The density takes Pu's mass number as 244.", "Our list of phases has no other structure of this formula, so none was compared.", "A partly filled 5f shell has several states in r²SCAN, and a calculation can end in one that is up to 0.1 eV per atom above the lowest, with another gap and another ranking of the magnetic orders.", "The moments on plutonium are the spins alone, without the orbital moment, which opposes the spin and is usually as large or larger. The real moments on plutonium, and their order, may be quite different, or they may vanish.", "Plutonium has no stable isotope, so this crystal is radioactive.", "With spin–orbit coupling a gap in r²SCAN+rVV10 is usually too narrow, so it needn't be nearer the real one than the gap without.", "r²SCAN+rVV10 can choose the wrong magnetic order, or give one to a crystal that really has none."], "caution": "Some of these results are doubtful; see the notes after them.", "structure": {"cell": {"a": 11.101, "b": 7.446, "c": 5.37, "beta": 99.5}, "sites": [["K", "4i", 0.3349, 0, 0.6831], ["Pu", "2a", 0, 0, 0], ["Cl", "8j", 0.1069, 0.2627, 0.7918], ["F", "4i", 0.1459, 0, 0.2997]], "relaxed_in": "r²SCAN+rVV10", "before_relaxation": {"source": "a calculated one, made by putting other elements into a structure from the Materials Project or the Crystallography Open Database and relaxing it with the learned potential PET-OMat", "space_group": "C2/m", "cell": {"a": 11.893, "b": 7.514, "c": 5.457, "beta": 99.71}, "sites": [["K", "4i", 0.3228, 0, 0.677], ["Pu", "2a", 0, 0, 0], ["Cl", "8j", 0.1056, 0.2556, 0.7984], ["F", "4i", 0.1369, 0, 0.2959]]}}, "values": {"formation_energy_eV_per_atom": -2.696, "energy_above_hull_meV_per_atom": 40, "cohesive_energy_eV_per_atom": 4.09, "band_gap_eV": 1.49, "gap_is_direct": false, "least_direct_gap_eV": 1.55, "density_g_per_cm3": 3.81, "volume_Å3_per_atom": 24.32, "magnetic_order": "ferromagnetic", "kind_of_order_is_decided_in_this_method": false, "net_moment_μB_per_formula_unit": 4.0, "formation_energy_with_spin_orbit_eV_per_atom": -2.71, "band_gap_with_spin_orbit_eV": 1.38, "dimensions_of_bonding": 3, "is_polar": false, "nearest_neighbours_Å": {"Pu–F": 2.09, "Pu–Cl": 2.63, "K–F": 2.69}, "neighbours": {"K": "1 F at 2.69 Å and 8 Cl at 3.25 to 3.46 Å", "Pu": "2 F at 2.09 Å (180° apart) and 4 Cl at 2.63 Å [PuF₂Cl₄ octahedron, angles 84 to 96°]", "Cl": "1 Pu at 2.63 Å and 4 K at 3.25 to 3.46 Å", "F": "1 Pu at 2.09 Å and 1 K at 2.69 Å"}, "lowest_mixture_of_other_formulas": [{"formula": "K2PuCl6", "space_group": "P2_1/c", "share_of_atoms": 0.556, "formation_energy_eV_per_atom": -2.264, "structure_is_from": "Alexandria"}, {"formula": "KPu2F9", "space_group": "Pnma", "share_of_atoms": 0.296, "formation_energy_eV_per_atom": -3.846, "structure_is_from": "the Materials Project"}, {"formula": "KCl", "space_group": "Fm-3m", "share_of_atoms": 0.148, "formation_energy_eV_per_atom": -2.288, "structure_is_from": "the Materials Project"}], "energy_above_that_mixture_meV_per_atom": 40}, "notes_on_the_results": {"notes": ["The lowest orders that were compared lie within 1 meV per magnetic atom of each other, so in this method the crystal would order only below about 10 K, if at all, unless other pairs of spins couple more strongly.", "The formation energy is relative to bcc K, distorted δ-Pu (not its usual form, antiferromagnetic in r²SCAN+rVV10, unlike the real metal), Cl₂ molecules and F₂ molecules.", "The magnetic order is undecided, since the lowest states are too close to rank with confidence.", "The band gap is indirect, from the zone-boundary point k = (1, 0, −0.5) to the zone-boundary point k = (0.5, 0.5, 0). Both edges of the gap belong to the majority spin. The least direct gap within one spin lies at the zone-boundary point k = (0.5, 0.5, 0). r²SCAN puts the filled 5f levels of plutonium too high and the empty ones too low, so the real gap may be much wider than r²SCAN's, as it was by 1.5 to 2 eV in our tests of three dioxides. Here k is in the reciprocal axes of the conventional cell."]}, "run_times": {"relaxation_and_ground_state": ["The learned potential PET-OMat, first guess at the structure, which DFT may not use (9 atoms): 8 s on 4 vCPUs (Intel Xeon).", "r²SCAN+rVV10 single point, 8 runs (spin-polarised): from 35 s (18 atoms, 16 k-points, light settings) to 1.7 min (18 atoms, 15 k-points, light settings) on 4 vCPUs, summing to 7.3 min.", "r²SCAN+rVV10 single point, 5 runs (spin-polarised): from 21 s (18 atoms, 24 k-points, light settings) to 64 s (18 atoms, 96 k-points) on 16 vCPUs, summing to 3.0 min.", "r²SCAN+rVV10 relaxation, 3 runs (spin-polarised): from 72 s (18 atoms, 96 k-points, 2 steps) to 1.8 min (9 atoms, 192 k-points, 6 steps) on 16 vCPUs, summing to 4.6 min.", "r²SCAN+rVV10 single point with band energies, 2 runs (9 atoms, 192 k-points, spin-polarised): 33 s (bands at 97 k-points) and 35 s (bands at 42 k-points) on 16 vCPUs (AMD EPYC).", "r²SCAN+rVV10 single point with band energies (9 atoms, 30 k-points, bands at 15 k-points, spin-polarised): 63 s on 4 vCPUs (Intel Xeon).", "r²SCAN+rVV10+SOC single point with band energies, 2 runs (9 atoms, 30 k-points): 58 s (bands at 15 k-points) and 1.9 min (with a search for the band edges over many further k-points) on 16 vCPUs (AMD EPYC).", "Together these used 3.7 vCPU-hours."]}}